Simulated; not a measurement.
{"formula": "Mn4As3P", "space_group": "Pmm2", "property": "relaxed structure and formation energy", "method": {"name": "r²SCAN", "program": "dft", "known_error": "On magnetic metals in our tests, it missed measured formation enthalpies by 0.08 eV per atom and volumes by 2% on average. Its competing phases and elements may have used any of our builds. Put on one zero, their energies agreed within 0.13 meV per atom in nine of ten, but about one magnetic run in fifty ended in another state."}, "notes": ["A learned potential took the relaxation's first steps, and DFT finished it. No distortion of lower symmetry was looked for, except any that an order of spins or orbitals brings, so the crystal may be unstable against one.", "The hull is built from a list of measured and predicted phases of these elements, in the same method. Most of those were relaxed by a learned potential and then loosely by DFT, which in a few left the potential's cell as it was.", "In our tests the cohesive energies of 22 transition metals missed by 0.4 eV per atom on average, and a compound carries its elements' errors in proportion.", "The states at the Fermi level are averaged over about 0.1 eV.", "A label such as Mn1 counts that element's sites, in the structure's order.", "r²SCAN can give a metal moments that are too large, or that the real one lacks, and can choose the wrong order.", "r²SCAN's large moments on Mn made several metals' volumes over 5% too large in our tests."], "structure": {"cell": {"a": 3.691, "b": 5.653, "c": 6.412}, "sites": [["Mn", "2g", 0, 0.2553, 0], ["Mn", "2h", 0.5, 0.2536, 0.4842], ["As", "1a", 0, 0, 0.3262], ["As", "1b", 0, 0.5, 0.6597], ["As", "1c", 0.5, 0, 0.8246], ["P", "1d", 0.5, 0.5, 0.1592]], "relaxed_in": "r²SCAN", "before_relaxation": {"source": "a calculated one from the Open Quantum Materials Database", "space_group": "Pm", "cell": {"a": 5.401, "b": 3.342, "c": 5.975, "beta": 90.08}, "sites": [["Mn", "1a", 0, 0, 0], ["Mn", "1a", 0.4784, 0, 0.1095], ["Mn", "1b", 0.0007, 0.5, 0.6013], ["Mn", "1b", 0.4918, 0.5, 0.4823], ["As", "1a", 0.3022, 0, 0.7189], ["As", "1a", 0.8026, 0, 0.3729], ["As", "1b", 0.6921, 0.5, 0.8785], ["P", "1b", 0.1907, 0.5, 0.221]]}}, "values": {"formation_energy_eV_per_atom": -0.457, "energy_above_hull_meV_per_atom": 17, "cohesive_energy_eV_per_atom": 3.57, "band_gap_eV": 0.0, "states_at_fermi_level_per_eV_per_atom": 0.41, "unenhanced_sommerfeld_coefficient_mJ_per_K2_per_mol_of_atoms": 0.97, "density_g_per_cm3": 5.9, "volume_Å3_per_atom": 16.72, "magnetic_order": "ferromagnetic", "kind_of_order_is_decided_in_this_method": true, "net_moment_μB_per_formula_unit": 14.32, "dimensions_of_bonding": 3, "is_polar": true, "nearest_neighbours_Å": {"Mn–P": 2.51, "Mn–As": 2.54}, "neighbours": {"Mn1": "2 P at 2.52 Å, 4 As (1 at 2.54, 1 at 2.58 and 2 at 2.60 Å) and 2 Mn at 2.77 and 2.89 Å [MnP₂As₄ octahedron, angles 86 to 94°]", "Mn2": "1 P at 2.51 Å, 5 As (2 at 2.55, 2 at 2.57 and 1 at 2.61 Å) and 2 Mn at 2.79 and 2.87 Å [MnPAs₅ octahedron, angles 86 to 94°]", "As1": "6 Mn (2 at 2.54 and 4 at 2.55 Å)", "As2": "6 Mn (4 at 2.57 and 2 at 2.58 Å)", "As3": "6 Mn (4 at 2.60 and 2 at 2.61 Å)", "P": "6 Mn (2 at 2.51 and 4 at 2.52 Å)"}, "lowest_mixture_of_other_formulas": [{"formula": "MnAs", "space_group": "P6_3/mmc", "share_of_atoms": 0.75, "formation_energy_eV_per_atom": -0.446, "structure_is_from": "the Materials Project"}, {"formula": "MnP", "space_group": "Pnma", "share_of_atoms": 0.25, "formation_energy_eV_per_atom": -0.558, "structure_is_from": "the Materials Project"}], "energy_above_that_mixture_meV_per_atom": 17}, "notes_on_the_results": {"notes": ["The crystal's relaxation began in space group Pm with 8 atoms in the primitive cell, and ended within 0.03 Å of the higher symmetry of space group Pmm2.", "Through its 4 As and 2 P, Mn1 shares faces with 2 Mn, edges with 6 Mn, and corners with 12 Mn (Mn–P/As–Mn 129 to 132°). Through its 5 As and 1 P, Mn2 shares faces with 2 Mn, edges with 6 Mn, and corners with 12 Mn (Mn–P/As–Mn 128 to 133°).", "The formation energy is relative to antiferromagnetic δ-Mn (lower in r²SCAN than its usual form), black As (not its usual form) and black P (measured enthalpies usually start from red P or else from white P, which lies higher).", "No other structure of this formula was found to lie lower."]}, "run_times": {"relaxation_and_ground_state": ["The learned potential PET-OMat, first guess at the structure, which DFT may not use (8 atoms): 9 s on 4 vCPUs (AMD EPYC).", "r²SCAN single point, 7 runs (8 atoms, spin-polarised): from 17 s (90 k-points) to 29 s (360 k-points, light settings) on 4 vCPUs (AMD EPYC), summing to 2.9 min.", "r²SCAN single point, 40 runs (spin-polarised): from 10 s (16 atoms, 180 k-points, light settings) to 24 s (8 atoms, 640 k-points) on 16 vCPUs (AMD EPYC), summing to 9.5 min.", "r²SCAN relaxation, 9 runs (spin-polarised): from 26 s (8 atoms, 280 k-points, 6 steps) to 1.7 min (16 atoms, 150 k-points, 6 steps) on 16 vCPUs (AMD EPYC), summing to 6.2 min.", "r²SCAN single point with band energies (8 atoms, 704 k-points, bands at 290 k-points, spin-polarised): 28 s on 16 vCPUs (AMD EPYC).", "Together these used 4.5 vCPU-hours."]}}